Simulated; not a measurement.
{"material": "amorphous Si₈₄Zr₁₆ oxynitride with 57% N", "nominal_atomic_percent": {"N": 34.7, "O": 26.18, "Si": 32.86, "Zr": 6.26}, "how_its_cells_were_made": "The learned potential PET-MAD-S 1.6 cooled 6 melts of about 99 atoms (starting temperature 3500 to 4300 K) at 76 to 94 K/ps, with its pressure corrected to DFT's, to 45% of their starting temperature, and then to 300 K in a few ps. VASP, in r²SCAN+rVV10 without spin, then relaxed each glass's atoms and volume at 0 K. Springs kept the hot anions from pairing. So fast a quench leaves more disorder than a real glass has, and the composition may really crystallise or unmix.", "cell": "Number 1 of 6. One cell's values scatter about the glass's.", "atoms_in_the_cell": {"N": 34, "O": 25, "Si": 32, "Zr": 6}, "structure": {"method": "A learned potential's quench, last relaxed in r²SCAN+rVV10 by our DFT code.", "cubic_cell_side_angstrom": 10.471, "positions_angstrom": {"N": [[6.95, 7.11, 7.87], [1.83, 3.62, 4.39], [10.12, 3.09, 5.42], [0.28, 0.63, 0.01], [0.04, 9.77, 7.9], [9.0, 0.09, 3.95], [7.69, 9.59, 9.08], [6.26, 6.65, 5.42], [9.57, 7.44, 8.88], [9.42, 7.7, 3.83], [8.87, 8.55, 0.89], [4.19, 7.0, 8.9], [3.35, 4.73, 6.58], [6.88, 5.63, 2.96], [1.81, 7.17, 2.94], [9.47, 4.48, 2.94], [4.05, 5.38, 3.94], [9.66, 3.41, 0.31], [7.43, 3.59, 4.63], [0.01, 6.27, 1.0], [4.71, 2.14, 7.89], [8.29, 8.81, 6.34], [1.18, 8.33, 0.32], [4.79, 7.4, 2.88], [7.47, 0.53, 1.3], [1.25, 7.09, 7.33], [0.49, 8.74, 5.32], [7.02, 8.95, 3.1], [7.8, 2.8, 7.21], [4.84, 1.48, 0.5], [0.68, 4.89, 8.95], [6.96, 3.36, 1.48], [2.64, 5.75, 0.5], [2.78, 0.15, 0.8]], "O": [[2.3, 1.85, 6.47], [6.42, 1.25, 3.64], [3.82, 1.8, 3.03], [0.07, 1.9, 2.34], [2.62, 9.2, 7.09], [8.18, 5.64, 0.86], [3.45, 4.29, 9.23], [6.12, 8.7, 0.64], [0.5, 5.84, 4.84], [0.77, 9.89, 2.45], [10.47, 2.01, 8.26], [1.71, 3.06, 0.38], [1.02, 0.91, 4.54], [5.49, 5.38, 0.22], [7.59, 4.5, 9.3], [5.44, 8.94, 6.88], [4.63, 3.04, 4.99], [2.35, 0.87, 8.82], [5.68, 4.27, 7.88], [3.12, 7.57, 5.12], [9.3, 5.33, 7.27], [4.61, 9.98, 2.51], [4.49, 10.13, 8.94], [6.92, 2.06, 9.54], [4.58, 0.44, 5.22]], "Si": [[9.28, 9.04, 4.92], [9.61, 4.83, 1.26], [7.7, 9.59, 0.3], [6.95, 4.68, 0.32], [5.62, 6.15, 3.88], [4.08, 5.79, 10.02], [4.09, 3.74, 7.71], [5.56, 8.74, 2.28], [1.58, 6.91, 1.26], [8.45, 2.89, 5.67], [6.7, 8.0, 6.38], [0.65, 0.65, 8.8], [3.34, 6.94, 3.66], [8.91, 8.91, 8.07], [3.96, 0.79, 1.81], [1.07, 8.76, 6.92], [10.03, 7.7, 0.03], [0.06, 0.59, 3.31], [1.25, 2.29, 5.33], [6.35, 2.66, 8.14], [1.24, 9.93, 0.9], [0.03, 6.21, 8.07], [7.65, 4.13, 3.06], [3.41, 4.17, 4.92], [4.93, 1.64, 4.23], [0.21, 4.34, 4.27], [0.57, 7.36, 4.22], [0.29, 2.21, 0.75], [6.54, 1.87, 0.67], [7.49, 0.13, 3.04], [3.66, 0.69, 9.88], [1.89, 4.46, 10.03]], "Zr": [[3.25, 6.87, 6.99], [8.17, 7.26, 2.42], [3.72, 0.41, 6.96], [9.41, 3.6, 8.69], [5.72, 8.44, 8.92], [7.2, 5.4, 6.97]]}}, "density": {"method": "The volume that VASP's r²SCAN+rVV10 gave after the learned potential's quench.", "known_error": "It was 4% from the measured density (root mean square) in 45 oxide glasses and dense films.", "g_per_cm3": 3.36}, "thermal_conductivity": {"method": "Calculated by the harmonic theory of Allen and Feldman, in r²SCAN+rVV10 without spin, by our plane-wave PAW DFT code. That relaxed the cell's atoms again at its volume, to 0.003 eV/Å, and found its force constants by perturbation theory, at 500 eV and Γ. They were interpolated to 4×4×4 wavevectors, with the long-ranged forces of the Born charges. A mode's diffusivity sums its couplings to the others by the heat flux, and we gave that sum's delta function a Gaussian's standard deviation of 1.7 meV, which is four spacings of the lower half of the modes. The modes have Bose–Einstein statistics, and the structure is frozen at every temperature. Anharmonicity, the long free paths of sound waves, any electrons' heat and a film's interfaces are left out.", "known_error": "It usually reads low, and it failed its check on films. For about 55 bulk oxide glasses at room temperature, it gave a median 0.8 of the measured value, and 0.65 to 1.1 for eight in ten. About a quarter of those were measured as diffusivities, which we multiplied by our own heat capacities. For 19 oxide and nitride films the median was 0.8 too, but that range was 0.5 to 1.6, and it predicted the changes between one laboratory's films no better than assuming none. In–Zn and In–Ga–Zn oxides read 0.45 to 0.75, and no oxide of Hf or Zr could be checked. Other temperatures are nearly unchecked, and the cold values can be much lower still, as Si₃N₄'s was at 100 K.", "at_300_k_w_per_m_k": 1.03, "along_x_y_and_z_at_300_k_w_per_m_k": [1.11, 0.954, 1.02], "by_temperature_w_per_m_k": {"100 K": 0.407, "150 K": 0.628, "200 K": 0.798, "250 K": 0.927, "300 K": 1.03, "400 K": 1.16, "500 K": 1.25, "600 K": 1.3}}, "dielectric_response": {"method": "Perturbation theory in r²SCAN+rVV10 by our DFT code, on a shifted 2×2×2 mesh, with the ions' part from the harmonic modes at Γ. One soft mode can dominate that part in a cell.", "known_error": "These weren't themselves checked against measurements. In 356 oxide cells both constants were a median 2% above those of a method in VASP, whose static constant erred by about 25% against measured oxides. That one was 1.6 to 1.8 times too high for five of nine films with much La or Zr, and only 0.4 to 0.6 of the four highest measured constants, those of Nb₂O₅, SrTa₂O₆, LaLuO₃ and a bismuth borate.", "electronic_dielectric_constant": 3.84, "static_dielectric_constant": 9.42, "mean_born_charges_e": {"N": -2.41, "O": -2.1, "Si": 3.33, "Zr": 4.65}}, "run_times": ["r²SCAN+rVV10 relaxation, perturbation theory with a field and Allen–Feldman sums in our DFT code (97 atoms): 389 s on 16 vCPUs (AMD EPYC)."]}